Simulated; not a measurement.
{"formula": "Sr2Ir3CuGe4", "space_group": "P-4m2", "property": "Mössbauer parameters", "of": {"nucleus": "193Ir"}, "method": {"name": "r²SCAN", "program": "dft", "known_error": "These runs use's own PAW data, which differ from the ground state's."}, "notes": ["Spin–orbit coupling is left out, which can move the gradients at and beside Ir. In our tests it moved some heavy elements' by next to nothing, and Bi's in Bi₂Se₃ by over half."], "values": {"sites": {"Ir1": {"isomer_shift_mm_per_s": 0.21, "quadrupole_splitting_mm_per_s": 0.53, "Vzz_1e21_V_per_m2": 3.46, "asymmetry": 0, "Vzz_axis": "along c"}, "Ir2": {"isomer_shift_mm_per_s": 0.79, "quadrupole_splitting_mm_per_s": -1.19, "Vzz_1e21_V_per_m2": -7.59, "asymmetry": 0.27, "Vzz_axis": "along c (towards a neighbouring Ge)"}}, "mean_isomer_shift_mm_per_s": 0.6}, "structure": {"cell": {"a": 4.329, "c": 10.065}, "sites": [["Sr", "2g", 0, 0.5, 0.2507], ["Ir", "1a", 0, 0, 0], ["Ir", "2g", 0, 0.5, 0.6252], ["Cu", "1b", 0.5, 0.5, 0], ["Ge", "1c", 0.5, 0.5, 0.5], ["Ge", "1d", 0, 0, 0.5], ["Ge", "2g", 0, 0.5, 0.8742]], "relaxed_in": "r²SCAN", "starting_structure": "a calculated one from the Alexandria database"}, "ground_state": {"method": "r²SCAN", "program": "dft", "energy_above_hull_meV_per_atom": 96, "magnetic_order": "none"}, "notes_on_the_results": {"notes": ["The parameters are for atoms at rest. Velocities are for the γ ray of 73 keV. The splitting has the sign of eQVzz, for the ground level's tabulated quadrupole moment Q of +751 mb (Stone, IAEA, INDC(NDS)-0833, 2021). A site's number counts its element's sites in the structure's order.", "By Löwdin's projections in the DFT code, Ir1's d orbitals hold 8.14 electrons, and dxy + dx²−y² − (dxz + dyz)/2 − dz² is −0.21, with z along the axis of Vzz; Ir2's d orbitals hold 8.14 electrons, and dxy + dx²−y² − (dxz + dyz)/2 − dz² is −0.02, with z along the axis of Vzz. These counts move charge from anions to cations, so they compare only between sites with like neighbours, and to about 0.03 electron. A positive imbalance makes Vzz more positive, but uneven p orbitals, which aren't counted, often outweigh it.", "The isomer shift is against Ir metal, from the density at the nucleus by a straight line that is fitted to the measured shifts of 7 sites. So few sites make the known error itself unsure, and five of them are complex ions, which we calculated in salts of our own choice."]}, "run_times": {"this_property": ["r²SCAN single point with electric field gradients (10 atoms, 2,048 k-points): 3.0 min on 4 vCPUs (Intel Xeon).", "r²SCAN single point with electric field gradients on a coarser k-mesh as a check (10 atoms, 968 k-points): 79 s on 4 vCPUs (Intel Xeon).", "r²SCAN single point (10 atoms, 486 k-points): 47 s on 4 vCPUs (AMD EPYC).", "Together these used 20 vCPU-minutes."]}}